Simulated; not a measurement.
{"formula": "CuInO2", "space_group": "R-3m", "property": "core-level binding energy in X-ray photoemission", "of": {"line": "In 3d5/2"}, "method": {"name": "HSE06 without the valence electrons' spin–orbit coupling, with a core electron taken out of one atom in a supercell of 64 atoms, and the valence electrons relaxed (ΔSCF)", "program": "dft", "known_error": "In our tests without moments, this calculation in HSE06 put 15 measured lines of elements past Ti too low by 0.4 to 2.8 eV, so only differences between one element's crystals should be set against measurements."}, "notes": ["The hole leaves the supercell charged. The DFT code adds 0.43 eV for its periodic images, with the electrons' permittivity of 4.4 to 5.3 that it gives in r²SCAN.", "Counted from the valence band's top, an energy tells as much of that top as of the atom's charge, and a spectrum that is counted from the Fermi level would lie higher.", "The energies are the calculation's own, with no measured line to set their scale. In the supercell, the DFT code's search for a lower state of the electrons was off. Satellites, vibrations and surfaces are left out.", "The remaining notes are on the crystal's structure and ground state.", "r²SCAN binds monovalent Cu in oxides too weakly against divalent Cu and the metal, by about 0.1 eV for each Cu atom in our test against measurement. So it makes Cu₂O unstable against CuO and Cu, though the real one is stable.", "r²SCAN puts Cu's and Ag's filled d levels too high, so such a compound's gap is typically 0.8 to 1.5 eV too narrow, and can close."], "values": {"binding_energy_from_the_valence_band_top_eV": 440.99, "counted_from": "the valence band's top"}, "structure": {"cell": {"a": 3.307, "c": 17.317}, "sites": [["Cu", "3a", 0, 0, 0], ["In", "3b", 0, 0, 0.5], ["O", "6c", 0, 0, 0.1056]], "relaxed_in": "r²SCAN", "starting_structure": "a measured one from the Crystallography Open Database"}, "ground_state": {"method": "r²SCAN", "program": "dft", "energy_above_hull_meV_per_atom": 21, "magnetic_order": "none"}, "notes_on_the_results": {"notes": ["The same calculation in plain r²SCAN gives 444.05 eV. Part of that difference is the core's own, and alike in all of the element's crystals."]}, "run_times": {"this_property": ["HSE06 single point (4 atoms, 432 k-points): 19 s on 16 vCPUs (AMD EPYC).", "r²SCAN DFPT permittivity and Born charges with their ground state (4 atoms, 578 k-points): 55 s on 4 vCPUs (AMD EPYC).", "pydefect, image-charge correction: 1 s on 4 vCPUs (AMD EPYC).", "HSE06 ΔSCF core-level binding energy from a ground state and a spin-polarised core-hole run (64 atoms, 3×3×3 k-mesh): 26 min on 32 vCPUs (AMD EPYC).", "r²SCAN single point (4 atoms, 432 k-points): 2 s on 4 vCPUs (AMD EPYC).", "r²SCAN ΔSCF core-level binding energy from a ground state and a spin-polarised core-hole run (64 atoms, 3×3×3 k-mesh): 63 s on 16 vCPUs (AMD EPYC).", "Together these used 14 vCPU-hours."]}}